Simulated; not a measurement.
{"material": "amorphous Hf₆₀La₃₅Al₅ oxide", "family": "amorphous high-κ oxides", "design": {"base": "Hf", "second": "Al", "second_percent": 5, "third": "La", "third_percent": 35, "fourth": null, "fourth_percent": 0, "nitrogen": 0}, "nominal_atomic_percent": {"Al": 1.79, "Hf": 21.43, "La": 12.5, "O": 64.29}, "method": "One cell of this glass, which learned potentials quenched from the melt and DFT then relaxed. One cell's values scatter about the glass's. Springs kept the hot anions from pairing. So fast a quench leaves more disorder than a real glass has, and the composition may really crystallise or unmix. VASP then calculated the cells in r²SCAN+rVV10 at one k-point, without spin. A cell counts as relaxed if no force is over 0.15 eV/Å. A learned potential proposes how the ions follow a strain or a field, and directions in which it slides are pinned. That can leave one cell's modulus a fifth too high. The moduli are Voigt's averages, an upper bound. Neighbours are counted within 1.32 times the cation's usual distance to its three nearest anions, and their means are over the cations. The mean bond length averages each kind of bond's median. The formation energy is from the elements' crystals and molecules, whose runs had their own cutoff and k-meshes, with no correction. The electrons' responses are plain r²SCAN's. The spectrum is of independent electrons on a finer mesh, with the empty bands raised by HSE06's shift. Tauc's line is fitted where α is 30,000 to 200,000 per cm, and no gap is given where it ends well below the cells' lowest transitions. The index is at 633 nm, from ε∞ in a finite field, with that spectrum's dispersion.", "check_against_measurements": {"summary": "Against measurements on dense films and bulk glasses of oxides and oxynitrides, this method's mean error, and its root-mean-square error in a change, were: density 1% low and 5% (45 cases); Young's modulus 18% low and 21% (29 cases); index 1% high and 3% (34 cases); dielectric constant κ 3% low and 37% (76 cases); Tauc gap 13% low and 23% (31 cases, and 1 with no value). Over amorphous materials of all sorts, they were 1% high and 2% for 50 bond lengths, and 1% high and 13% for 53 coordination numbers. No formation energy or thermal conductivity was compared.", "properties": {"density": {"bar": "met", "least_change_taken_as_resolved": "12%"}, "Young's modulus": {"bar": "missed, with an error in a change of 21% (23% among films), against a bar of 11% and 64% for predicting no change", "least_change_taken_as_resolved": "26%"}, "refractive index": {"bar": "missed, with an error in a change of 4.1% among films, against a bar of 3.5% and 19% for predicting no change", "least_change_taken_as_resolved": "7%"}, "dielectric constant κ": {"bar": "missed, with an error in a change of 37% (45% among films), against a bar of 15% and 90% for predicting no change", "least_change_taken_as_resolved": "57%"}, "Tauc gap": {"bar": "missed, with an error in a change of 23%, against a bar of 9% and 39% for predicting no change", "least_change_taken_as_resolved": "26%"}, "mean bond length": {"bar": "missed, with an error in a change of 2.7% among films, against a bar of 2% and 22% for predicting no change", "least_change_taken_as_resolved": "4%"}, "mean coordination number": {"bar": "missed, with an error in a change of 13% (15% among films), against a bar of 10% and 69% for predicting no change", "least_change_taken_as_resolved": "17%"}}}, "known_limit": "In the comparison with measurements, five of nine films with much La or Zr had a calculated κ of 1.6 to 1.8 times the measured one, though two of LaLuO₃ had a third too little. So a rise in κ that comes from adding either may not be real.", "atoms_in_the_cell": {"Al": 2, "Hf": 21, "La": 12, "O": 63}, "density_g_per_cm3": 7.91, "youngs_modulus_gpa": 118.739, "mean_coordination": 6.343, "mean_bond_length_angstrom": 2.252, "formation_energy_ev_per_atom": -3.751, "static_dielectric_constant": 19.269, "refractive_index": 2.041, "tauc_gap_ev": 5.542, "bulk_modulus_gpa": 105.955, "shear_modulus_gpa": 45.209, "electronic_dielectric_constant": 4.05, "hse06_gap_between_levels_at_gamma_ev": 5.482, "failures": [], "structure_from_the_learned_potential": {"cubic_cell_side_angstrom": 11.117, "positions_angstrom": {"Al": [[6.099, 5.621, 8.396], [6.615, 3.258, 2.67]], "Hf": [[1.608, 9.951, 5.329], [8.043, 0.251, 3.593], [6.284, 2.075, 8.527], [1.281, 2.754, 5.682], [3.306, 2.592, 2.571], [4.964, 3.91, 10.882], [1.536, 3.82, 0.201], [6.382, 8.044, 4.888], [4.046, 8.137, 7.08], [8.952, 7.365, 7.475], [8.212, 6.256, 10.481], [2.694, 10.556, 2.265], [0.255, 4.62, 3.038], [0.018, 0.846, 3.257], [2.576, 6.056, 9.125], [10.881, 4.151, 8.599], [9.144, 10.076, 0.595], [6.608, 8.287, 1.582], [8.128, 5.624, 2.532], [0.812, 6.325, 6.315], [3.418, 9.156, 10.598]], "La": [[8.449, 3.954, 5.767], [6.711, 9.483, 9.07], [9.443, 0.468, 6.792], [0.187, 7.442, 0.527], [8.935, 2.51, 11.097], [5.772, 0.495, 0.729], [0.43, 9.1, 8.633], [10.149, 8.135, 3.946], [4.841, 0.109, 5.256], [3.096, 7.243, 3.329], [4.332, 3.875, 6.467], [2.852, 1.306, 9.203]], "O": [[10.781, 2.799, 6.962], [6.463, 2.48, 10.654], [9.194, 4.42, 9.691], [4.607, 7.055, 5.413], [5.048, 3.518, 1.881], [9.653, 5.385, 3.885], [10.112, 5.455, 7.074], [1.67, 1.289, 2.145], [8.323, 1.699, 5.063], [2.159, 4.258, 2.19], [5.503, 1.842, 6.641], [10.61, 7.875, 6.433], [6.358, 5.142, 10.063], [4.21, 0.759, 2.828], [1.494, 7.851, 4.955], [6.754, 1.55, 2.785], [2.609, 2.354, 7.094], [9.41, 6.04, 0.999], [3.201, 9.912, 6.549], [5.381, 0.409, 9.171], [4.504, 8.402, 9.013], [1.382, 0.869, 4.934], [7.907, 3.783, 1.6], [3.242, 2.964, 4.514], [4.386, 5.962, 7.994], [6.824, 6.352, 1.094], [1.568, 4.914, 7.694], [5.789, 9.073, 6.643], [6.953, 4.444, 3.925], [9.964, 8.753, 1.896], [8.754, 9.368, 7.781], [10.775, 9.766, 10.664], [7.789, 6.992, 5.864], [3.338, 5.17, 10.768], [10.945, 3.664, 1.268], [0.421, 10.512, 6.878], [7.424, 10.134, 1.962], [7.807, 7.554, 3.29], [5.288, 8.049, 3.06], [3.465, 10.981, 0.395], [9.558, 0.68, 1.936], [8.01, 8.398, 11.0], [5.403, 9.207, 0.234], [2.015, 7.694, 10.114], [2.334, 10.235, 9.292], [3.23, 2.615, 0.233], [0.908, 10.084, 3.254], [7.973, 0.176, 10.619], [2.088, 7.4, 7.517], [0.713, 6.576, 2.632], [2.647, 8.668, 1.403], [9.814, 10.696, 4.439], [8.214, 1.856, 8.22], [6.59, 4.321, 7.305], [7.224, 6.978, 8.609], [11.029, 2.76, 3.989], [3.32, 9.711, 4.008], [6.86, 10.097, 4.587], [1.23, 4.836, 4.979], [0.834, 5.296, 10.104], [9.798, 7.114, 9.378], [0.695, 2.684, 9.795], [4.552, 3.236, 8.975]]}}, "structure_relaxed_by_dft": {"cubic_cell_side_angstrom": 11.079, "positions_angstrom": {"Al": [[6.087, 5.617, 8.356], [6.588, 3.215, 2.684]], "Hf": [[1.578, 9.901, 5.312], [8.012, 0.228, 3.582], [6.271, 2.086, 8.504], [1.298, 2.741, 5.651], [3.289, 2.583, 2.541], [4.959, 3.919, 10.858], [1.526, 3.809, 0.198], [6.344, 8.006, 4.85], [4.035, 8.119, 7.055], [8.935, 7.364, 7.44], [8.202, 6.215, 10.428], [2.663, 10.51, 2.249], [0.246, 4.593, 3.037], [0.007, 0.841, 3.251], [2.592, 6.051, 9.101], [10.862, 4.15, 8.558], [9.103, 10.042, 0.605], [6.582, 8.239, 1.552], [8.072, 5.58, 2.514], [0.834, 6.311, 6.289], [3.403, 9.121, 10.556]], "La": [[8.434, 3.939, 5.738], [6.692, 9.451, 9.05], [9.419, 0.484, 6.774], [0.183, 7.421, 0.544], [8.922, 2.477, 11.024], [5.741, 0.498, 0.736], [0.416, 9.082, 8.616], [10.076, 8.049, 3.948], [4.797, 0.138, 5.219], [3.067, 7.205, 3.313], [4.329, 3.874, 6.442], [2.848, 1.293, 9.176]], "O": [[10.75, 2.807, 6.927], [6.441, 2.474, 10.624], [9.168, 4.415, 9.648], [4.566, 7.013, 5.387], [5.038, 3.492, 1.875], [9.599, 5.361, 3.878], [10.087, 5.468, 7.054], [1.643, 1.294, 2.122], [8.306, 1.691, 5.036], [2.152, 4.265, 2.187], [5.513, 1.855, 6.604], [10.602, 7.889, 6.414], [6.355, 5.116, 10.008], [4.167, 0.752, 2.81], [1.504, 7.808, 4.943], [6.673, 1.511, 2.837], [2.611, 2.338, 7.071], [9.37, 6.001, 1.001], [3.192, 9.891, 6.508], [5.355, 0.409, 9.117], [4.484, 8.321, 8.997], [1.391, 0.859, 4.901], [7.889, 3.717, 1.617], [3.238, 2.953, 4.492], [4.383, 5.941, 7.949], [6.778, 6.292, 1.07], [1.59, 4.903, 7.664], [5.779, 9.024, 6.627], [6.894, 4.428, 3.919], [9.891, 8.716, 1.906], [8.746, 9.365, 7.776], [10.765, 9.771, 10.669], [7.812, 7.005, 5.805], [3.345, 5.177, 10.76], [10.904, 3.646, 1.266], [0.43, 10.52, 6.869], [7.375, 10.091, 1.953], [7.751, 7.511, 3.249], [5.253, 7.998, 3.028], [3.434, 10.956, 0.378], [9.504, 0.676, 1.93], [7.989, 8.356, 10.962], [5.377, 9.179, 0.227], [1.997, 7.673, 10.088], [2.352, 10.185, 9.224], [3.23, 2.615, 0.239], [0.889, 10.041, 3.234], [7.927, 0.159, 10.574], [2.08, 7.395, 7.508], [0.682, 6.558, 2.653], [2.626, 8.622, 1.392], [9.779, 10.637, 4.43], [8.217, 1.863, 8.242], [6.599, 4.317, 7.281], [7.216, 6.96, 8.562], [10.975, 2.751, 3.992], [3.289, 9.67, 3.991], [6.811, 10.044, 4.567], [1.251, 4.821, 4.955], [0.844, 5.283, 10.064], [9.788, 7.107, 9.345], [0.666, 2.672, 9.767], [4.547, 3.241, 8.944]]}}, "run_times": ["melt and quench on the learned potential PET-MAD-S 1.6 (with VASP's single points, to correct its pressure), 6 runs (98 to 101 atoms): 7,305 to 8,779 s each on 4 vCPUs (AMD EPYC).", "r²SCAN+rVV10 relaxation in VASP, 6 runs (98 to 101 atoms): 699 to 2,886 s each on 16 vCPUs (AMD EPYC, Intel Xeon).", "r²SCAN response to a field in VASP, 4 runs (98 to 101 atoms): 1,224 to 3,667 s each on 16 vCPUs (AMD EPYC, Intel Xeon).", "r²SCAN+rVV10 force constants in VASP, 4 runs (98 to 101 atoms): 1,050 to 1,510 s each on 16 vCPUs (AMD EPYC, Intel Xeon).", "r²SCAN+rVV10 elastic constants in VASP, 6 runs (98 to 101 atoms): 1,570 to 4,211 s each on 16 vCPUs (AMD EPYC, Intel Xeon).", "HSE06 levels in VASP, 4 runs (98 to 101 atoms): 353 to 701 s each on 16 vCPUs (AMD EPYC, Intel Xeon).", "r²SCAN optical spectrum in VASP, 4 runs (98 to 101 atoms): 927 to 1,440 s each on 16 vCPUs (AMD EPYC, Intel Xeon)."]}